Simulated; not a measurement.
{"formula": "Er5Ni2Te2", "space_group": "Cmcm", "property": "electric field gradients and quadrupole couplings", "method": {"name": "r²SCAN", "program": "our DFT code", "known_error": "In our tests on 74 crystals, 83 quadrupole couplings of various elements lay typically 10% from the measured ones, and within 25% four times in five, though small ones can be far off."}, "notes": ["The gradients are for atoms at rest. Vzz is the tensor's principal value of largest size. A coupling is the size of eQVzz/h, for the isotope's tabulated quadrupole moment Q (Stone, IAEA, INDC(NDS)-0833, 2021). A site's number counts its element's sites in the structure's order.", "Spin–orbit coupling is left out, which can move the gradients at and beside Te. In our tests it moved some heavy elements' by next to nothing, and Bi's in Bi₂Se₃ by over half.", "In our tests on five metals of lanthanides with 4f in the core, each relaxed in both codes, our DFT code's and VASP's gradients at atoms other than the lanthanide and Pt differed by up to a quarter, and small ones and their asymmetries by more.", "Any hyperfine field from the 4f moments of Er is left out.", "The remaining notes are on the crystal's structure and ground state.", "A real form can lie above another if it is made at high pressure or temperature. DFT can also misrank two forms, as r²SCAN puts rutile above anatase, and hcp Co above bcc.", "Er is calculated as trivalent, with its 4f electrons held in the core, so their moment and levels are left out. Its PAW file is pslibrary's, regenerated with an added f projector that was set by agreement with VASP.", "The ground state's values with spin–orbit coupling are our DFT code's without it, plus the changes that VASP finds in r²SCAN, since our DFT code can't add it with our PAW files that hold 4f electrons in the core."], "caution": "Some of these results are doubtful; see the notes after them.", "structure": {"cell": {"a": 3.954, "b": 14.833, "c": 14.776}, "sites": [["Er", "4c", 0, 0.1078, 0.25], ["Er", "8f", 0, 0.2387, 0.631], ["Er", "8f", 0, 0.4617, 0.1266], ["Ni", "4c", 0, 0.3166, 0.25], ["Ni", "4c", 0, 0.9161, 0.25], ["Te", "8f", 0, 0.1175, 0.0399]], "relaxed_in": "r²SCAN", "starting_structure": "a calculated one from the Materials Project"}, "values": {"sites": {"Er1": {"Vzz_1e21_V_per_m2": null}, "Er2": {"Vzz_1e21_V_per_m2": null}, "Er3": {"Vzz_1e21_V_per_m2": null}, "Ni1": {"Vzz_1e21_V_per_m2": 1.6, "asymmetry": 0.16, "Vzz_axis": "along c", "isotope": "61Ni", "quadrupole_coupling_size_MHz": 6.26, "highest_NQR_line_MHz": 3.14}, "Ni2": {"Vzz_1e21_V_per_m2": -1.61, "asymmetry": 0.11, "Vzz_axis": "along b", "isotope": "61Ni", "quadrupole_coupling_size_MHz": 6.32, "highest_NQR_line_MHz": 3.17}, "Te": {"Vzz_1e21_V_per_m2": 4.48, "asymmetry": 0.24}}}, "ground_state": {"method": "r²SCAN", "program": "our DFT code", "energy_above_hull_meV_per_atom": 7, "magnetic_order_without_4f_moments": "none"}, "notes_on_the_results": {"notes": ["In 10²¹ V/m², Vzz comes out as +17.9 (asymmetry 0.28) at Er1, −7.24 (asymmetry 0.72) at Er2 and +10.1 (asymmetry 0.60) at Er3. That isn't given as a value, since the 4f electrons are frozen as a round shell, which leaves out their own gradient.", "At Ni1, a coarser mesh of k-points changes the gradient by 7%.", "At Ni2, a coarser mesh of k-points changes the gradient by 7%.", "By Löwdin's projections, Ni1's d orbitals hold 8.83 electrons, and dxy + dx²−y² − (dxz + dyz)/2 − dz² is −0.01, with z along the axis of Vzz; Ni2's d orbitals hold 8.83 electrons, and dxy + dx²−y² − (dxz + dyz)/2 − dz² is +0.01, with z along the axis of Vzz. These counts move charge from anions to cations, so they compare only between sites with like neighbours, and to about 0.03 electron. A positive imbalance makes Vzz more positive, but uneven p orbitals, which aren't counted, often outweigh it.", "The gradient at Ni1 and Ni2 is less sure than the known error says. In our repeats of gradients over 0.3 × 10²¹ V/m² that passed our other checks, our DFT code's and VASP's sizes differed by over a quarter at 17 of 48 sites of Ni and 12 of 44 of Ir, against 4% of all others.", "At Te, a coarser mesh of k-points may change the gradient by up to a quarter, or by 0.04 × 10²¹ V/m² where it is small.", "The remaining notes are on the crystal's structure and ground state.", "The crystal lies 7 meV per atom above another structure of this formula, one built by analogy with a form of Y₅Ni₂Te₂, in space group Pnma."]}, "run_times": {"this_property": ["Our DFT code, r²SCAN single point with electric field gradients, 2 runs (18 atoms): 46 s (240 k-points) and 62 s (576 k-points) on 16 vCPUs.", "Our DFT code, r²SCAN single point (18 atoms, 240 k-points): 44 s on 16 vCPUs (AMD EPYC).", "Together these used 41 vCPU-minutes."]}}